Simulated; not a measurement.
{"formula": "CrPdAl2", "space_group": "P4/mmm", "property": "magnetic moments under pressure", "method": {"name": "r²SCAN, from cells of slightly less and more volume with the shape and atoms relaxed, at 0 K", "program": "dft", "known_error": "In our tests of r²SCAN on three strongly magnetic metals, the net moment's fall with pressure was within 12% of the measured one in two of them, but three times too small in YFe₂, and in 29 crystals whose d ln m/d ln V was 1 or more, another meta-GGA found no magnetic order in half, and typically differed by a factor of two in the rest."}, "notes": ["The remaining notes are on the crystal's structure and ground state.", "r²SCAN puts the magnetic metals Cr, Fe and Co too low in energy beside many of their compounds, so one that has been made can seem unstable, most of all where that element is among its competing phases.", "r²SCAN can give a metal moments that are too large, or that the real one lacks, and can choose the wrong order."], "values": {"log_moment_slope_with_log_volume": 0.86, "hydrostatic_bulk_modulus_GPa": 129}, "structure": {"cell": {"a": 4.372, "c": 3.004}, "sites": [["Cr", "1a", 0, 0, 0], ["Pd", "1c", 0.5, 0.5, 0], ["Al", "2e", 0, 0.5, 0.5]], "relaxed_in": "r²SCAN", "starting_structure": "a calculated one from the Alexandria database"}, "ground_state": {"method": "r²SCAN", "program": "dft", "energy_above_hull_meV_per_atom": 77, "magnetic_order": "antiferromagnetic"}, "notes_on_the_results": {"notes": ["With 2% less and more volume (steps of 0.02 in ln V), and the shape and atoms relaxed, in the same magnetic order, the pressure changes by +2.69 and −2.48 GPa, which is a bulk modulus of 129 GPa. Each 1% of volume changes a by 0.42% and c by 0.16%.", "The integral of the spin density's size, which is 1.04 μB per atom, changes by −1.80% when squeezed and by +1.63% when stretched, so d ln m/d ln V is 0.86."]}, "run_times": {"this_property": ["r²SCAN relaxation in a fixed cell, 7 runs (8 atoms, 768 k-points, spin-polarised, 1 step): 6 to 14 s each on 16 vCPUs (Intel Xeon), summing to 69 s."]}}